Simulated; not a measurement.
{"series": "on hydroxylated monoclinic ZrO₂(-111), with 4.5 bridging OH per nm²: ZrBr₄ loses one Br after another, the first as it arrives from the gas", "what_changes": "the number of ligands already lost", "about": "These values are gathered from the members' own records, and the series may have further members that aren't given here. A pair of members is compared in the methods that have both. The methods disagree on it if two put it in opposite orders, each by more than any stated margin, and it's otherwise too close to tell if one is within that margin. Signs are counted likewise. A percentage is null where the mean size is within the margin. Agreement between methods doesn't show that they're right.", "quantities": [{"quantity": "the barrier from the lowest earlier minimum on the surface to the saddle, in eV", "methods_and_checks": ["Plane-wave PAW DFT on slabs in the DFT code, with no zero-point terms. A learned potential proposed the structures, r²SCAN+rVV10 converged them, and any other method is a single point on those. This sort of step missed our check against measurements. Against 4 measured apparent activation energies, of silanes with silica's OH and of water with Al–CH₃, with zero-point terms added, r²SCAN+rVV10 was off by 0.27 eV on average (31% of their mean size), and too low in 2. On the same structures the error was 0.26 eV (30%) in HSE06-D3(BJ), 0.28 eV (33%) in rev-vdW-DF2, 0.48 eV (56%) in RPBE. Of 5 differences over 0.3 eV between those cases, r²SCAN+rVV10 had the right sign in 3, and was off by 0.45 eV (55%) on average. One reference was measured in supercritical CO₂, and one is our slope through two measured rates. No barrier of a metal precursor, or on a nitride, was checked. As a rough test of energies, one molecule's ligand exchanges in r²SCAN+rVV10 released this share of a whole cycle's measured heat, which includes the film's condensation: 72% for Al₂O₃. RPBE has no dispersion term, so can put a state that dispersion binds, as it does a large adsorbed molecule, far too high. The methods' agreement is therefore also counted without it."], "members": [{"member": "0", "r²SCAN+rVV10": 0.79, "HSE06-D3(BJ)": 0.8, "rev-vdW-DF2": 0.7, "RPBE": 0.69, "ωB97M-V": 0.91}, {"member": "1", "note": "Its own record lists a doubt. Its step draws two distant sites together, and its energies may be far lower at a closer pair. Its largest rise ends at a product far above its lowest. Its saddle is very loose, or another motion's.", "r²SCAN+rVV10": 2.06, "HSE06-D3(BJ)": 2.07, "rev-vdW-DF2": 1.81, "RPBE": 1.35, "ωB97M-V": 2.16}], "agreement": {"margin": 0.03, "all methods but RPBE": {"on_each_member's_sign": {"agree": 2, "disagree": 0}, "on_each_pair's_order": {"agree": 1, "disagree": 0}}, "all methods": {"on_each_member's_sign": {"agree": 2, "disagree": 0}, "on_each_pair's_order": {"agree": 1, "disagree": 0}}, "HSE06-D3(BJ) against r²SCAN+rVV10": {"on_each_member's_sign": {"agree": 2, "disagree": 0}, "on_each_pair's_order": {"agree": 1, "disagree": 0}, "mean_difference": 0.01, "mean_absolute_difference_as_percent_of_the_mean_size": 0.7, "mean_absolute_difference_in_changes_between_members_as_percent_of_their_mean_size": 0.0}, "rev-vdW-DF2 against r²SCAN+rVV10": {"on_each_member's_sign": {"agree": 2, "disagree": 0}, "on_each_pair's_order": {"agree": 1, "disagree": 0}, "mean_difference": -0.17, "mean_absolute_difference_as_percent_of_the_mean_size": 11.9, "mean_absolute_difference_in_changes_between_members_as_percent_of_their_mean_size": 12.6}, "ωB97M-V against r²SCAN+rVV10": {"on_each_member's_sign": {"agree": 2, "disagree": 0}, "on_each_pair's_order": {"agree": 1, "disagree": 0}, "mean_difference": 0.11, "mean_absolute_difference_as_percent_of_the_mean_size": 7.7, "mean_absolute_difference_in_changes_between_members_as_percent_of_their_mean_size": 1.6}, "RPBE against r²SCAN+rVV10": {"on_each_member's_sign": {"agree": 2, "disagree": 0}, "on_each_pair's_order": {"agree": 1, "disagree": 0}, "mean_difference": -0.405, "mean_absolute_difference_as_percent_of_the_mean_size": 28.4, "mean_absolute_difference_in_changes_between_members_as_percent_of_their_mean_size": 48.0}}}, {"quantity": "the largest rise on the whole way from the reactants to the products, any desorption included, in eV", "methods_and_checks": ["Plane-wave PAW DFT on slabs in the DFT code, with no zero-point terms. A learned potential proposed the structures, r²SCAN+rVV10 converged them, and any other method is a single point on those. This sort of step missed our check against measurements. Against 4 measured apparent activation energies, of silanes with silica's OH and of water with Al–CH₃, with zero-point terms added, r²SCAN+rVV10 was off by 0.27 eV on average (31% of their mean size), and too low in 2. On the same structures the error was 0.26 eV (30%) in HSE06-D3(BJ), 0.28 eV (33%) in rev-vdW-DF2, 0.48 eV (56%) in RPBE. Of 5 differences over 0.3 eV between those cases, r²SCAN+rVV10 had the right sign in 3, and was off by 0.45 eV (55%) on average. One reference was measured in supercritical CO₂, and one is our slope through two measured rates. No barrier of a metal precursor, or on a nitride, was checked. As a rough test of energies, one molecule's ligand exchanges in r²SCAN+rVV10 released this share of a whole cycle's measured heat, which includes the film's condensation: 72% for Al₂O₃. RPBE has no dispersion term, so can put a state that dispersion binds, as it does a large adsorbed molecule, far too high. The methods' agreement is therefore also counted without it."], "members": [{"member": "0", "r²SCAN+rVV10": 1.4, "HSE06-D3(BJ)": 1.51, "rev-vdW-DF2": 1.19, "RPBE": 0.69, "ωB97M-V": 1.42}, {"member": "1", "note": "Its own record lists a doubt. Its step draws two distant sites together, and its energies may be far lower at a closer pair. Its largest rise ends at a product far above its lowest.", "r²SCAN+rVV10": 2.47, "HSE06-D3(BJ)": 2.57, "rev-vdW-DF2": 2.18, "RPBE": 1.4, "ωB97M-V": 2.59}], "agreement": {"margin": 0.03, "all methods but RPBE": {"on_each_member's_sign": {"agree": 2, "disagree": 0}, "on_each_pair's_order": {"agree": 1, "disagree": 0}}, "all methods": {"on_each_member's_sign": {"agree": 2, "disagree": 0}, "on_each_pair's_order": {"agree": 1, "disagree": 0}}, "HSE06-D3(BJ) against r²SCAN+rVV10": {"on_each_member's_sign": {"agree": 2, "disagree": 0}, "on_each_pair's_order": {"agree": 1, "disagree": 0}, "mean_difference": 0.105, "mean_absolute_difference_as_percent_of_the_mean_size": 5.4, "mean_absolute_difference_in_changes_between_members_as_percent_of_their_mean_size": 0.9}, "rev-vdW-DF2 against r²SCAN+rVV10": {"on_each_member's_sign": {"agree": 2, "disagree": 0}, "on_each_pair's_order": {"agree": 1, "disagree": 0}, "mean_difference": -0.25, "mean_absolute_difference_as_percent_of_the_mean_size": 12.9, "mean_absolute_difference_in_changes_between_members_as_percent_of_their_mean_size": 7.5}, "ωB97M-V against r²SCAN+rVV10": {"on_each_member's_sign": {"agree": 2, "disagree": 0}, "on_each_pair's_order": {"agree": 1, "disagree": 0}, "mean_difference": 0.07, "mean_absolute_difference_as_percent_of_the_mean_size": 3.6, "mean_absolute_difference_in_changes_between_members_as_percent_of_their_mean_size": 9.3}, "RPBE against r²SCAN+rVV10": {"on_each_member's_sign": {"agree": 2, "disagree": 0}, "on_each_pair's_order": {"agree": 1, "disagree": 0}, "mean_difference": -0.89, "mean_absolute_difference_as_percent_of_the_mean_size": 46.0, "mean_absolute_difference_in_changes_between_members_as_percent_of_their_mean_size": 33.6}}}, {"quantity": "the reaction energy, in eV"}]}